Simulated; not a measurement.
{"property": "how strain changes a point defect's energies", "host": "B2 NiAl", "formula": "NiAl", "defect": "Mo on a site of Al", "symbol": "Mo_Al", "method": "Plane-wave PAW DFT, in a supercell of 128 sites with 6×6×6 k-points, Methfessel–Paxton smearing of 0.2 eV and the defect's own symmetry, at 0 K and without vibrations, dispersion or spin–orbit coupling. It started on that site and was rattled and relaxed, and no other site was searched. PBEsol relaxed the atoms to 0.005 eV/Å without strain, and to 0.01 at each strain of the series. r²SCAN and RPBE each moved the atoms again, without strain. Each method has its own lattice and elastic constants, and its cutoff's middle is 390 eV in PBEsol, 570 eV in r²SCAN and 390 eV in RPBE. Each relaxed cell was searched for lower electronic states of that symmetry. A strained one starts from the unstrained structure and magnetic order, so another form may come lower under strain. Dipoles come from the stress less the perfect supercell's, averaged over the defect's own symmetry.", "known_error": "On about 4×4×4 k-points the main method (PBEsol, or RPBE in Fe, Co and Ni) missed 63 measured volumes of solutes and vacancies in elemental metals by just over 25% of their mean size on average, with every clear sign right, which narrowly fails a mark that was set beforehand. It was worst in iron and for both vacancies that were checked, whose contractions came out about twice the measured ones. No compound was checked. The series' departures from straight lines depend on the k-mesh, and are unsure.", "definitions": "Strain and stress are positive in tension. The conventional cell's a lies along x and its b in the plane of x and y, and tensors are listed as xx, yy, zz, yz, xz and xy. The elastic dipole is minus the formation energy's slope in the strain, with the atoms' chemical potentials fixed. The relaxation volume is that energy's slope in the pressure, where 1 Å³ is 6.24 meV/GPa. It's the crystal's change of volume at a fixed number of sites. An atom's listed neighbours are only its nearest, and may leave out bonds that are over about a tenth longer. Under biaxial strain the crystal is a film on the named plane with a free face, and under uniaxial stress a bar along the named direction with free sides, both by linear elasticity.", "notes": [], "host_crystal": {"space_group": "Pm-3m", "a_b_c_Å": {"PBEsol": [2.862, 2.862, 2.862], "r²SCAN": [2.864, 2.864, 2.864], "RPBE": [2.916, 2.916, 2.916]}, "volume_per_atom_Å3": {"PBEsol": 11.72, "r²SCAN": 11.74, "RPBE": 12.4}, "bulk_modulus_GPa": {"PBEsol": 173, "r²SCAN": 176, "RPBE": 149}, "elastic_constants_in_PBEsol_GPa": {"C11": 225, "C12": 147, "C44": 128}}, "structure_in_PBEsol": {"point_group_within_0.04_Å": "m-3m", "in_words": "One Mo has 8 Ni at 2.50 Å, and lies on a site of Al, which in the perfect crystal has 8 neighbours at a mean 2.48 Å.", "nearest_atoms_Å": ["Mo 0.00 0.00 0.00", "Ni -1.44 -1.44 -1.44", "Ni -1.44 -1.44 1.44", "Ni 1.44 -1.44 -1.44", "Ni 1.44 -1.44 1.44", "Ni -1.44 1.44 -1.44", "Ni 1.44 1.44 -1.44", "Ni -1.44 1.44 1.44", "Ni 1.44 1.44 1.44"]}, "Bader_charges_and_volumes_in_PBEsol": "Mo +0.37 e and 14.2 Å³; the perfect host's Al +1.74 e and 6.2 Å³; the perfect host's Ni -1.74 e and 17.2 Å³", "elastic_dipole_eV": {"PBEsol": [4.6, 4.6, 4.6, 0.0, 0.0, 0.0], "r²SCAN": [5.2, 5.2, 5.2, 0.0, 0.0, 0.0], "RPBE": [4.1, 4.1, 4.1, 0.0, 0.0, 0.0]}, "relaxation_volume_Å3": {"PBEsol": 4.2, "r²SCAN": 4.7, "RPBE": 4.4}, "slopes_of_the_formation_energy": {"meV_per_%_of_biaxial_strain": {"(0 0 1)": {"PBEsol": -32, "r²SCAN": -38, "RPBE": -28}}, "meV_per_%_of_strain_under_uniaxial_stress": {"[1 0 0]": {"PBEsol": -10, "r²SCAN": -11, "RPBE": -8}}}, "agreement_of_the_methods": "Each of the defect's volumes and slopes has 3 methods. Of the 3 that aren't close to zero, they agree on every sign, and their range is a median 26% of the largest size.", "series_in_PBEsol": {"hydrostatic_pressure": {"volume_change_%": [-1.5, 0.0, 1.5], "pressure_GPa": [2.68, 0.0, -2.5], "defect": {"change_in_formation_energy_meV": [71, 0, -66], "mean_distance_from_Mo_to_its_8_nearest_Ni_Å": [2.486, 2.497, 2.508]}}, "biaxial_strain_on_(0 0 1)": {"strain_%": [-2.0, -1.0, 0.0, 1.0, 2.0], "stress_GPa": [-3.42, -1.75, 0.0, 1.86, 3.87], "volume_change_per_unit_strain": 0.69, "defect": {"change_in_formation_energy_meV": [48, 29, 0, -35, -76], "mean_distance_from_Mo_to_its_8_nearest_Ni_Å": [2.492, 2.494, 2.497, 2.502, 2.509]}}, "uniaxial_stress_along_[1 0 0]": {"strain_%": [-1.0, 0.0, 1.0], "stress_GPa": [-1.16, 0.0, 1.02], "volume_change_per_unit_strain": 0.21, "defect": {"change_in_formation_energy_meV": [9, 0, -10], "mean_distance_from_Mo_to_its_8_nearest_Ni_Å": [2.496, 2.497, 2.499]}}}, "run_times": ["PBEsol relaxation, in the DFT code (128 atoms): 71 s on 32 vCPUs (Intel Xeon).", "PBEsol relaxation and search for lower states of the perfect supercell, in the DFT code (128 atoms): 56 s on 32 vCPUs (AMD EPYC).", "PBEsol relaxation and search for lower states, in the DFT code (128 atoms): 147 s on 32 vCPUs (AMD EPYC).", "PBEsol relaxations and searches for lower states under strain of the perfect supercell, in the DFT code, 3 runs (128 atoms): 116 to 393 s each on 32 vCPUs (AMD EPYC).", "PBEsol relaxations and searches for lower states under strain, in the DFT code, 3 runs (128 atoms): 198 to 2,056 s each on 32 vCPUs (AMD EPYC, Intel Xeon).", "r²SCAN relaxation and search for lower states of the perfect supercell, in the DFT code (128 atoms): 123 s on 32 vCPUs (AMD EPYC).", "r²SCAN relaxation and search for lower states, in the DFT code (128 atoms): 473 s on 32 vCPUs (AMD EPYC).", "RPBE relaxation and search for lower states of the perfect supercell, in the DFT code (128 atoms): 76 s on 32 vCPUs (AMD EPYC).", "RPBE relaxation and search for lower states, in the DFT code (128 atoms): 130 s on 32 vCPUs (AMD EPYC)."]}